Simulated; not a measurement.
{"formula": "Cs2TcBr5F", "space_group": "I4mm", "property": "relaxed structure and formation energy", "method": {"name": "r²SCAN+rVV10", "program": "dft"}, "notes": ["A learned potential took the relaxation's first steps, and DFT finished it. No distortion of lower symmetry was looked for, except any that an order of spins or orbitals brings, so the crystal may be unstable against one.", "The hull is built from a list of measured and predicted phases of these elements, in the same method. Most of those were relaxed by a learned potential and then loosely by DFT, which in a few left the potential's cell as it was.", "In our tests the cohesive energies of 22 transition metals missed by 0.4 eV per atom on average, and a compound carries its elements' errors in proportion.", "The density takes Tc's mass number as 98.", "A label such as Br1 counts that element's sites, in the structure's order.", "The formation energy is relative to bcc Cs, hcp Tc, solid Br₂ and F₂ molecules.", "Our list of phases has no other structure of this formula, so none was compared.", "Technetium has no stable isotope, so this crystal is radioactive.", "Its gap is called direct or indirect in the zone of the magnetic cell, which is twice as large as the crystal's primitive cell and folds its bands.", "Without a U, the gap in r²SCAN+rVV10 of a compound with moments on an open d shell can be several times too narrow.", "r²SCAN+rVV10 can choose the wrong magnetic order, or give one to a crystal that really has none."], "structure": {"cell": {"a": 7.429, "c": 10.566}, "sites": [["Cs", "4b", 0, 0.5, 0], ["Tc", "2a", 0, 0, 0.2491], ["Br", "2a", 0, 0, 0.0109], ["Br", "8c", 0.2403, 0.2403, 0.2513], ["F", "2a", 0, 0, 0.4322]], "relaxed_in": "r²SCAN+rVV10", "before_relaxation": {"source": "a calculated one from the Alexandria database", "space_group": "I4mm", "cell": {"a": 7.743, "c": 10.924}, "sites": [["Cs", "4b", 0, 0.5, 0], ["Tc", "2a", 0, 0, 0.2484], ["Br", "2a", 0, 0, 0.0167], ["Br", "8c", 0.2325, 0.2325, 0.2512], ["F", "2a", 0, 0, 0.4282]]}}, "values": {"formation_energy_eV_per_atom": -1.591, "energy_above_hull_meV_per_atom": 35, "cohesive_energy_eV_per_atom": 3.42, "band_gap_eV": 1.99, "gap_is_direct": false, "least_direct_gap_eV": 2.02, "density_g_per_cm3": 4.45, "volume_Å3_per_atom": 32.4, "magnetic_order": "antiferromagnetic", "kind_of_order_is_decided_in_this_method": true, "net_moment_μB_per_formula_unit": 0.0, "dimensions_of_bonding": 3, "is_polar": true, "nearest_neighbours_Å": {"Tc–F": 1.93, "Tc–Br": 2.52, "Cs–Br": 3.72}, "neighbours": {"Cs": "10 Br (6 at 3.72 and 4 at 3.74 Å) and 2 F at 3.78 Å [CsBr₁₀F₂ cuboctahedron]", "Tc": "1 F at 1.93 Å and 5 Br (1 at 2.52 and 4 at 2.53 Å) [TcFBr₅ octahedron]", "Br1": "1 Tc at 2.52 Å and 4 Cs at 3.72 Å", "Br2": "1 Tc at 2.53 Å and 4 Cs (2 at 3.72 and 2 at 3.74 Å)", "F": "1 Tc at 1.93 Å and 4 Cs at 3.78 Å"}, "lowest_mixture_of_other_formulas": [{"formula": "Cs2TcBr6", "space_group": "Fm-3m", "share_of_atoms": 0.833, "formation_energy_eV_per_atom": -1.366, "structure_is_by_analogy": true}, {"formula": "Cs2TcF6", "space_group": "P-3m1", "share_of_atoms": 0.167, "formation_energy_eV_per_atom": -2.925, "structure_is_from": "the Materials Project"}], "energy_above_that_mixture_meV_per_atom": 35}, "notes_on_the_results": {"on_the_method": {"known_error": "On compounds with a large volume per atom in our tests, it missed measured formation enthalpies by 0.06 eV per atom and volumes by 1.7% on average. Its competing phases and elements may have used any of our builds. Put on one zero, their energies agreed within 0.13 meV per atom in nine of ten, but about one magnetic run in fifty ended in another state."}}, "run_times": {"relaxation_and_ground_state": ["The learned potential PET-MAD, first guess at the structure, which DFT may not use (9 atoms): 11 s on 4 vCPUs (Intel Xeon).", "r²SCAN+rVV10 single point, 9 runs: from 6 s (9 atoms, 3×3×3 k-mesh, light settings) to 26 s (18 atoms, 16 k-points, spin-polarised, light settings) on 4 vCPUs, summing to 2.2 min.", "r²SCAN+rVV10 single point, 2 runs (18 atoms, spin-polarised): 5 s (16 k-points, light settings) and 10 s (64 k-points) on 16 vCPUs (AMD EPYC).", "r²SCAN+rVV10 relaxation (9 atoms, 3×3×3 k-mesh, spin-polarised, 5 steps): 16 s on 4 vCPUs (AMD EPYC).", "r²SCAN+rVV10 single point with band energies, 2 runs (18 atoms, 64 k-points, spin-polarised): 24 s (bands at 25 k-points) and 34 s (bands at 43 k-points) on 16 vCPUs (Intel Xeon).", "Together these used 30 vCPU-minutes."]}}